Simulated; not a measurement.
{"formula": "CaAu2", "space_group": "P6/mmm", "property": "plasma frequency and Fermi velocity", "method": {"name": "r²SCAN", "program": "The DFT code and BoltzTraP2 26.3.1", "known_error": "In our tests on 28 metals, its plasma frequencies missed the measured ones by 13% in the median and were mostly too high, most of all in the magnets Fe and FeSn, at 1.7 and 2.6 times the measured."}, "notes": ["BoltzTraP2 interpolated the bands from 1520 irreducible k-points. The sums over the Fermi surface are at 300 K, without spin–orbit coupling. The plasma frequency is Drude's, unscreened. All electrons are taken to have one mean free path λ, which isn't calculated. Correlations that make electrons heavier are left out."], "structure": {"cell": {"a": 4.694, "c": 3.551}, "sites": [["Ca", "1a", 0, 0, 0], ["Au", "2d", "1/3", "2/3", 0.5]], "relaxed_in": "r²SCAN", "starting_structure": "a calculated one from the Alexandria database"}, "values": {"plasma_frequency_eV": 5.9, "rms_fermi_velocity_1e5_m_per_s": 9.94, "resistivity_times_mean_free_path_1e-16_ohm_m2": 14.4, "lowest_plasma_frequency_eV": 4.74, "highest_plasma_frequency_eV": 6.4, "resistivity_times_mean_free_path_along_best_axis_1e-16_ohm_m2": 12.3, "resistivity_times_mean_free_path_along_worst_axis_1e-16_ohm_m2": 22.0}, "ground_state": {"method": "r²SCAN", "program": "dft", "energy_above_hull_meV_per_atom": 17, "magnetic_order": "none"}, "notes_on_the_results": {"notes": ["The plasma frequency is 6.40 eV in the ab plane and 4.74 along c, with a root mean square of 5.90. On their own k-mesh, these sums have 0.30 states per eV and atom at the Fermi level.", "The resistivity times λ is 12.3 × 10⁻¹⁶ Ω m² in the ab plane and 22.0 along c, with a harmonic mean of 14.4.", "The remaining notes are on the crystal's structure and ground state.", "The crystal lies 17 meV per atom above another structure of this formula, a measured one (COD 1510368) in space group Imma."]}, "run_times": {"this_property": ["r²SCAN single point with band energies, 6 runs (3 atoms, 891 k-points): from 13 s (bands at 98 k-points) to 21 s (bands at 320 k-points) on 4 vCPUs (Intel Xeon), summing to 1.7 min.", "r²SCAN single point with band energies (3 atoms, 891 k-points, bands at 1,520 k-points): 9 s on 16 vCPUs (Intel Xeon).", "BoltzTraP2, band interpolation and Boltzmann transport, 4 runs (3 atoms, 2 bands): from 5 s (240 irreducible k-points) to 18 s (1,520 irreducible k-points) on 4 vCPUs (AMD EPYC), summing to 36 s.", "Together these used 11 vCPU-minutes."]}}